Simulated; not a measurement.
{"series": "The cleavage of B2 crystals on (2 1 0)", "what_changes": "the crystal", "about": "These values are gathered from the members' own records, and the series may have further members that aren't given here. A pair of members is compared in the methods that have both. The methods disagree on it if two put it in opposite orders, each by more than any stated margin, and it's otherwise too close to tell if one is within that margin. Signs are counted likewise. A percentage is null where the mean size is within the margin. Agreement between methods doesn't show that they're right.", "quantities": [{"quantity": "the lowest relaxed work of separation, in J/m²", "methods_and_checks": ["The work of separation is the energy to part the crystal at a cut, per unit area, and so is the sum of the two new faces' energies. The rigid one moves the two sides apart with no atom relaxed, and the traction is its slope with the opening. r²SCAN relaxed a member in VASP 6.6.1 (a patched build), and any other functional is a single point on its structures, strained to its own lattice but for HSE06 and r²SCAN+rVV10. The main method missed its check against published measurements, most of them taken from abstracts or at second hand: Griffith's toughness was off by 64% (1.3 MPa√m) at the median of 12 measured planes of metallic crystals, and too low in 9, as plastic flow adds to the real one, and the order was right in 60% of the pairs whose measurements differ by over 30%. The plane of lowest toughness was one that is seen to cleave most readily in 36 of 47 crystals."], "members": [{"member": "NiAl", "note": "From either of two starts, a single point for PBEsol's value kept under half the moments of the state that it repeats, so it may be another magnetic state's. From either of two starts, a single point for RPBE's value kept under half the moments of the state that it repeats, so it may be another magnetic state's. r²SCAN gave the host's atoms at the faces moments of up to 0.35 μB, though the crystal isn't a magnet. It tends to overstate metals' magnetism.", "r2SCAN": 4.49, "PBEsol": 4.54, "RPBE": 3.64, "r2SCAN+rVV10": 4.99}, {"member": "RuAl", "note": "From either of two starts, a single point for PBEsol's value kept under half the moments of the state that it repeats, so it may be another magnetic state's. From either of two starts, a single point for RPBE's value kept under half the moments of the state that it repeats, so it may be another magnetic state's. r²SCAN gave the host's atoms at the faces moments of up to 1.03 μB, though the crystal isn't a magnet. It tends to overstate metals' magnetism.", "r2SCAN": 5.38, "PBEsol": 5.68, "RPBE": 4.67, "r2SCAN+rVV10": 5.95}], "agreement": {"margin": 0.03, "all methods": {"on_each_member's_sign": {"agree": 2, "disagree": 0}, "on_each_pair's_order": {"agree": 1, "disagree": 0}}, "PBEsol against r2SCAN": {"on_each_member's_sign": {"agree": 2, "disagree": 0}, "on_each_pair's_order": {"agree": 1, "disagree": 0}, "mean_difference": 0.175, "mean_absolute_difference_as_percent_of_the_mean_size": 3.5, "mean_absolute_difference_in_changes_between_members_as_percent_of_their_mean_size": 28.1}, "RPBE against r2SCAN": {"on_each_member's_sign": {"agree": 2, "disagree": 0}, "on_each_pair's_order": {"agree": 1, "disagree": 0}, "mean_difference": -0.78, "mean_absolute_difference_as_percent_of_the_mean_size": 15.8, "mean_absolute_difference_in_changes_between_members_as_percent_of_their_mean_size": 15.7}, "r2SCAN+rVV10 against r2SCAN": {"on_each_member's_sign": {"agree": 2, "disagree": 0}, "on_each_pair's_order": {"agree": 1, "disagree": 0}, "mean_difference": 0.535, "mean_absolute_difference_as_percent_of_the_mean_size": 10.8, "mean_absolute_difference_in_changes_between_members_as_percent_of_their_mean_size": 7.9}}}, {"quantity": "the rigid work of separation, in J/m²", "methods_and_checks": ["The work of separation is the energy to part the crystal at a cut, per unit area, and so is the sum of the two new faces' energies. The rigid one moves the two sides apart with no atom relaxed, and the traction is its slope with the opening. r²SCAN relaxed a member in VASP 6.6.1 (a patched build), and any other functional is a single point on its structures, strained to its own lattice but for HSE06 and r²SCAN+rVV10. The main method missed its check against published measurements, most of them taken from abstracts or at second hand: Griffith's toughness was off by 64% (1.3 MPa√m) at the median of 12 measured planes of metallic crystals, and too low in 9, as plastic flow adds to the real one, and the order was right in 60% of the pairs whose measurements differ by over 30%. The plane of lowest toughness was one that is seen to cleave most readily in 36 of 47 crystals."], "members": [{"member": "NiAl", "note": "From either of two starts, a single point for PBEsol's value kept under half the moments of the state that it repeats, so it may be another magnetic state's. From either of two starts, a single point for RPBE's value kept under half the moments of the state that it repeats, so it may be another magnetic state's. r²SCAN gave the host's atoms at the faces moments of up to 0.35 μB, though the crystal isn't a magnet. It tends to overstate metals' magnetism.", "r2SCAN": 4.71, "PBEsol": 4.76, "RPBE": 3.82, "r2SCAN+rVV10": 5.22}, {"member": "RuAl", "note": "From either of two starts, a single point for PBEsol's value kept under half the moments of the state that it repeats, so it may be another magnetic state's. From either of two starts, a single point for RPBE's value kept under half the moments of the state that it repeats, so it may be another magnetic state's. r²SCAN gave the host's atoms at the faces moments of up to 1.03 μB, though the crystal isn't a magnet. It tends to overstate metals' magnetism.", "r2SCAN": 5.71, "PBEsol": 5.94, "RPBE": 4.9, "r2SCAN+rVV10": 6.29}], "agreement": {"margin": 0.03, "all methods": {"on_each_member's_sign": {"agree": 2, "disagree": 0}, "on_each_pair's_order": {"agree": 1, "disagree": 0}}, "PBEsol against r2SCAN": {"on_each_member's_sign": {"agree": 2, "disagree": 0}, "on_each_pair's_order": {"agree": 1, "disagree": 0}, "mean_difference": 0.14, "mean_absolute_difference_as_percent_of_the_mean_size": 2.7, "mean_absolute_difference_in_changes_between_members_as_percent_of_their_mean_size": 18.0}, "RPBE against r2SCAN": {"on_each_member's_sign": {"agree": 2, "disagree": 0}, "on_each_pair's_order": {"agree": 1, "disagree": 0}, "mean_difference": -0.85, "mean_absolute_difference_as_percent_of_the_mean_size": 16.3, "mean_absolute_difference_in_changes_between_members_as_percent_of_their_mean_size": 8.0}, "r2SCAN+rVV10 against r2SCAN": {"on_each_member's_sign": {"agree": 2, "disagree": 0}, "on_each_pair's_order": {"agree": 1, "disagree": 0}, "mean_difference": 0.545, "mean_absolute_difference_as_percent_of_the_mean_size": 10.5, "mean_absolute_difference_in_changes_between_members_as_percent_of_their_mean_size": 7.0}}}, {"quantity": "the peak of the rigid traction, in GPa", "methods_and_checks": ["The work of separation is the energy to part the crystal at a cut, per unit area, and so is the sum of the two new faces' energies. The rigid one moves the two sides apart with no atom relaxed, and the traction is its slope with the opening. r²SCAN relaxed a member in VASP 6.6.1 (a patched build), and any other functional is a single point on its structures, strained to its own lattice but for HSE06 and r²SCAN+rVV10. The main method missed its check against published measurements, most of them taken from abstracts or at second hand: Griffith's toughness was off by 64% (1.3 MPa√m) at the median of 12 measured planes of metallic crystals, and too low in 9, as plastic flow adds to the real one, and the order was right in 60% of the pairs whose measurements differ by over 30%. The plane of lowest toughness was one that is seen to cleave most readily in 36 of 47 crystals."], "members": [{"member": "NiAl", "note": "From either of two starts, a single point for PBEsol's value kept under half the moments of the state that it repeats, so it may be another magnetic state's. From either of two starts, a single point for RPBE's value kept under half the moments of the state that it repeats, so it may be another magnetic state's. r²SCAN gave the host's atoms at the faces moments of up to 0.35 μB, though the crystal isn't a magnet. It tends to overstate metals' magnetism.", "r2SCAN": 28.2, "PBEsol": 26.9, "RPBE": 22.8, "r2SCAN+rVV10": 28.9}, {"member": "RuAl", "note": "From either of two starts, a single point for PBEsol's value kept under half the moments of the state that it repeats, so it may be another magnetic state's. From either of two starts, a single point for RPBE's value kept under half the moments of the state that it repeats, so it may be another magnetic state's. r²SCAN gave the host's atoms at the faces moments of up to 1.03 μB, though the crystal isn't a magnet. It tends to overstate metals' magnetism.", "r2SCAN": 36.0, "PBEsol": 35.5, "RPBE": 30.7, "r2SCAN+rVV10": 37.3}], "agreement": {"margin": 0.3, "all methods": {"on_each_member's_sign": {"agree": 2, "disagree": 0}, "on_each_pair's_order": {"agree": 1, "disagree": 0}}, "PBEsol against r2SCAN": {"on_each_member's_sign": {"agree": 2, "disagree": 0}, "on_each_pair's_order": {"agree": 1, "disagree": 0}, "mean_difference": -0.9, "mean_absolute_difference_as_percent_of_the_mean_size": 2.8, "mean_absolute_difference_in_changes_between_members_as_percent_of_their_mean_size": 10.3}, "RPBE against r2SCAN": {"on_each_member's_sign": {"agree": 2, "disagree": 0}, "on_each_pair's_order": {"agree": 1, "disagree": 0}, "mean_difference": -5.35, "mean_absolute_difference_as_percent_of_the_mean_size": 16.7, "mean_absolute_difference_in_changes_between_members_as_percent_of_their_mean_size": 1.3}, "r2SCAN+rVV10 against r2SCAN": {"on_each_member's_sign": {"agree": 2, "disagree": 0}, "on_each_pair's_order": {"agree": 1, "disagree": 0}, "mean_difference": 1.0, "mean_absolute_difference_as_percent_of_the_mean_size": 3.1, "mean_absolute_difference_in_changes_between_members_as_percent_of_their_mean_size": 7.7}}}, {"quantity": "Griffith's toughness at its least, in MPa√m", "methods_and_checks": ["The work of separation is the energy to part the crystal at a cut, per unit area, and so is the sum of the two new faces' energies. The rigid one moves the two sides apart with no atom relaxed, and the traction is its slope with the opening. r²SCAN relaxed a member in VASP 6.6.1 (a patched build), and any other functional is a single point on its structures, strained to its own lattice but for HSE06 and r²SCAN+rVV10. The main method missed its check against published measurements, most of them taken from abstracts or at second hand: Griffith's toughness was off by 64% (1.3 MPa√m) at the median of 12 measured planes of metallic crystals, and too low in 9, as plastic flow adds to the real one, and the order was right in 60% of the pairs whose measurements differ by over 30%. The plane of lowest toughness was one that is seen to cleave most readily in 36 of 47 crystals."], "members": [{"member": "NiAl", "note": "From either of two starts, a single point for PBEsol's value kept under half the moments of the state that it repeats, so it may be another magnetic state's. From either of two starts, a single point for RPBE's value kept under half the moments of the state that it repeats, so it may be another magnetic state's. r²SCAN gave the host's atoms at the faces moments of up to 0.35 μB, though the crystal isn't a magnet. It tends to overstate metals' magnetism.", "r2SCAN": 0.97}, {"member": "RuAl", "note": "From either of two starts, a single point for PBEsol's value kept under half the moments of the state that it repeats, so it may be another magnetic state's. From either of two starts, a single point for RPBE's value kept under half the moments of the state that it repeats, so it may be another magnetic state's. r²SCAN gave the host's atoms at the faces moments of up to 1.03 μB, though the crystal isn't a magnet. It tends to overstate metals' magnetism.", "r2SCAN": 1.29}]}]}